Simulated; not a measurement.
{"subject": "Segregation of Si to the coincidence interface of Ir(111) with N-terminated TiN(111)", "series": ["Guests at the coincidence interface of Ir(111) with N-terminated TiN(111), in which the guest changes", "Si at the interfaces of Ir (fcc), in which the other material or the faces that meet changes"], "method": "Plane-wave PAW r²SCAN, at a cutoff of 570 eV, with no spin–orbit coupling, zero-point energy or entropy. The periodic cell has 184 sites and one guest for every 1.02 nm² of the interface, 10.9 Å from its images. Its size is fixed, and its second interface, whose atoms are held, is 12.8 Å away across the Ir. The learned potential PET-MAD proposed forms at the interface from 106 starts. r²SCAN relaxed 8 of those forms, mostly the likeliest to be lowest. The perfect crystal, in a cell of 108 sites, was searched likewise. The starts had the guest both on sites and in holes, and an atom that it replaces goes to the perfect crystal. A guest beside a vacancy wasn't tried, and a large one may lie lower there. Nor was it tried on the sites of the TiN or inside that, where it may lie lower. Relaxations ran to 0.015 eV/Å, looser than the program's default, on 4 k-points with a Gaussian smearing of 0.25 eV. Each energy is a single point on 25 k-points, at a smearing of 0.15 eV, with a search for lower electronic states, extrapolated to no smearing. In those the program solves a few k-points and interpolates to the rest, which isn't its default, and the search's trials take a coarser mesh. The other cells' meshes are about as dense. The other methods are such single points on r²SCAN's lowest structures, scaled to their own volume of Ir: PBEsol (480 eV, lengths × 0.9959) and RPBE (480 eV, lengths × 1.011). Neighbours are an element's atoms up to 1.25 times as far as its nearest. A segregation energy is a form's energy less that of the guest's lowest form in the perfect crystal, so a negative one means that the interface binds it. Whether the guest would dissolve or precipitate isn't tested.", "known_errors": "In our tests on 6 cases at interfaces, twice the area moved the lowest segregation energy by 0.04 eV on average (8% of the mean size, and at most 0.11 eV), and the change in the work of separation by 0.07 eV on average (8% of the mean size, and at most 0.18 eV). Harder searches on other potentials found a form over 0.05 eV lower, in the bulk or at the interface, in none of 20 random cases, and on the faces in 4 of 20. None of those tests had a compound wire or SiO2. ", "lab_check": "Too few measurements could be compared to pass or fail our segregation energies at interfaces. Against the only one, a loosely measured enthalpy at Al's interface with Al₂O₃, r²SCAN bound the guest too weakly, by 57% of the measured size.", "clean_interface": {"method": "r²SCAN", "surface_cells_of_wire_and_partner": [16, 13], "angle_between_their_shortest_lattice_vectors_deg": 13.9, "wire_strain_percent": 0, "partner_principal_strains_percent": [0.8, 0.8], "wire_thickness_A": 12.8, "partner_thickness_A": 8.9, "wire_atoms_in_a_full_layer": 16, "wire_atoms_added_at_the_interface": -3, "wires_outer_layers": [{"atoms": 13, "spacing_from_the_partners_first_layer_A": 1.87}], "pairs_across_the_interface": {"Ir-N": {"shortest_A": 1.98, "within_2.54_A": {"pairs_per_nm2": 12.7, "mean_A": 2.0}}, "Ir-Ti": {"shortest_A": 2.95, "within_3.61_A": {"pairs_per_nm2": 29.3, "mean_A": 3.27}}}, "work_of_separation_J_m2": 2.52, "parted_face": "The faces keep the interface's own arrangement or number of atoms, so they aren't both perfect.", "work_of_adhesion_against_a_perfect_face_J_m2": 1.86, "work_of_parting_one_layer_within_the_wire_J_m2": 4.74, "found_by": "learned potentials' searches over translations and the number of the wire's atoms, with the lowest forms relaxed in r²SCAN. The orientation and termination were chosen, and the interface was kept sharp."}, "in_the_perfect_crystal": [{"form": "in place of Ir", "r²SCAN": {"site_without_the_guest": {"neighbours": "12 Ir at a mean 2.72 Å", "Voronoi_volume_A3": 14.2}, "guest_to_neighbours_A": {"Ir": [2.7, 2.7, 2.7, 2.7, 2.7, 2.7, 2.7, 2.7, 2.7, 2.7, 2.7, 2.7]}, "guest_Voronoi_volume_A3": 13.9, "largest_move_of_the_host_A": 0.02, "guest_Bader_charge_e": 1.0}}], "at_the_interface": [{"form": "in place of Ir, 0.9 Å from the plane", "such_places_per_nm2": 0.98, "r²SCAN": {"site_without_the_guest": {"neighbours": "1 N at a mean 1.98 Å and 7 Ir at a mean 2.71 Å", "Voronoi_volume_A3": 15.8}, "guest_off_that_site_A": 0.53, "guest_to_neighbours_A": {"N": [1.76], "Ir": [2.37, 2.37, 2.43, 2.74, 2.83]}, "guest_Voronoi_volume_A3": 14.7, "largest_move_of_the_host_A": 0.18, "guest_Bader_charge_e": 1.99, "segregation_energy_eV": -1.42}}, {"form": "in place of Ir, 0.9 Å from the plane", "such_places_per_nm2": 0.98, "r²SCAN": {"site_without_the_guest": {"neighbours": "1 N at a mean 2.04 Å and 6 Ir at a mean 2.70 Å", "Voronoi_volume_A3": 15.8}, "guest_off_that_site_A": 0.99, "guest_to_neighbours_A": {"N": [1.73], "Ir": [2.28, 2.34]}, "guest_Voronoi_volume_A3": 17.0, "largest_move_of_the_host_A": 0.13, "guest_Bader_charge_e": 2.08, "segregation_energy_eV": -1.17}}, {"form": "interstitial, 1.3 Å from the plane", "such_places_per_nm2": 0.98, "r²SCAN": {"nearest_site_of_the_clean_cell_A": 2.33, "guest_to_neighbours_A": {"Ir": [2.39, 2.43, 2.44, 2.44, 2.47, 2.5, 2.99], "N": [2.75, 2.85, 3.07]}, "guest_Voronoi_volume_A3": 13.8, "largest_move_of_the_host_A": 0.15, "guest_Bader_charge_e": 1.54, "segregation_energy_eV": -1.12}}, {"form": "on a site of Ir, whose atom it has pushed into a hole, 0.9 Å from the plane", "such_places_per_nm2": 0.98, "r²SCAN": {"site_without_the_guest": {"neighbours": "1 N at a mean 1.98 Å and 7 Ir at a mean 2.71 Å", "Voronoi_volume_A3": 15.8}, "guest_off_that_site_A": 0.52, "guest_to_neighbours_A": {"N": [1.78], "Ir": [2.41, 2.43, 2.45, 2.52, 2.94]}, "guest_Voronoi_volume_A3": 13.9, "largest_move_of_the_host_but_for_the_pushed_atom_A": 0.21, "guest_Bader_charge_e": 1.92, "segregation_energy_eV": -1.1}}, {"form": "in place of Ir, 0.8 Å from the plane", "such_places_per_nm2": 0.98, "r²SCAN": {"site_without_the_guest": {"neighbours": "1 N at a mean 2.02 Å and 7 Ir at a mean 2.71 Å", "Voronoi_volume_A3": 14.9}, "guest_off_that_site_A": 0.62, "guest_to_neighbours_A": {"N": [1.77], "Ir": [2.35, 2.4, 2.43, 2.73, 2.91]}, "guest_Voronoi_volume_A3": 14.3, "largest_move_of_the_host_A": 1.06, "guest_Bader_charge_e": 2.01, "segregation_energy_eV": -1.08}}, {"form": "on a site of Ir, whose atom it has pushed into a hole, 0.9 Å from the plane", "such_places_per_nm2": 0.98, "r²SCAN": {"site_without_the_guest": {"neighbours": "1 N at a mean 2.00 Å and 8 Ir at a mean 2.73 Å", "Voronoi_volume_A3": 14.3}, "guest_off_that_site_A": 0.53, "guest_to_neighbours_A": {"N": [1.78], "Ir": [2.4, 2.41, 2.45, 2.5, 2.92]}, "guest_Voronoi_volume_A3": 13.7, "largest_move_of_the_host_but_for_the_pushed_atom_A": 2.05, "guest_Bader_charge_e": 1.96, "segregation_energy_eV": -1.07}}, {"form": "in place of Ir, 3.1 Å from the plane (the roomiest site)", "such_places_per_nm2": 0.98, "r²SCAN": {"site_without_the_guest": {"neighbours": "10 Ir at a mean 2.68 Å", "Voronoi_volume_A3": 15.8}, "guest_to_neighbours_A": {"Ir": [2.35, 2.5, 2.61, 2.62, 2.67, 2.69, 2.7, 2.75, 2.77, 2.87]}, "guest_Voronoi_volume_A3": 14.8, "largest_move_of_the_host_A": 0.24, "guest_Bader_charge_e": 1.29, "segregation_energy_eV": -0.68}}, {"form": "in place of Ir, 0.9 Å from the plane (the tightest site)", "such_places_per_nm2": 0.98, "r²SCAN": {"site_without_the_guest": {"neighbours": "1 N at a mean 1.98 Å and 9 Ir at a mean 2.73 Å", "Voronoi_volume_A3": 13.6}, "guest_to_neighbours_A": {"N": [1.78]}, "guest_Voronoi_volume_A3": 13.1, "largest_move_of_the_host_A": 0.08, "guest_Bader_charge_e": 1.47, "segregation_energy_eV": -0.65}}], "lowest_form": {"segregation_energy_eV": {"r²SCAN": -1.42, "PBEsol": -1.34, "RPBE": -1.37}, "agreement": "The methods agree on the sign. In r²SCAN, PBEsol and RPBE the interface binds the guest. They span 0.08 eV, or 6% of the largest."}, "cohesion": {"method": "The cell is parted between its two materials by 13 Å of vacuum, with a dipole correction, and relaxed. The change in the work of separation is the guest's energy on the faces less that in its lowest form at the interface (Rice and Wang's measure), so a positive one strengthens it and a negative one embrittles it. This is ideal brittle parting, with no plasticity, and it matters only as far as the guest gathers there. r²SCAN relaxed 11 of the potential's forms on the faces. Some places that would also draw an added Ir atom out of the perfect crystal aren't counted for an added guest. The two materials stay joined at the cell's second interface.", "lab_check": "This sort missed its lab check, of the sign of a guest's effect on adhesion. With the guest in the lowest form that counted on either face, r²SCAN (in some cases r²SCAN+rVV10) had the right sign in 12 of 13 cases where it lowers a measured adhesion, and in 6 of 11 where it raises one (3 of 11 before we found values on oxides' faces unsound, and stopped counting them). With the guest kept on the wire's face those were 9 of 13 and 9 of 11. Most of the measurements are loose, and a bare face can be far more reactive than a real one.", "with_the_guest_on_the_face_of_the_wire": {"form": "in place of Ir, in the outermost plane of the face of Ir", "r²SCAN": {"site_without_the_guest": {"neighbours": "7 Ir at a mean 2.66 Å"}, "guest_to_neighbours_A": {"Ir": [2.45, 2.56, 2.56, 2.63, 2.64, 2.71, 2.72]}, "largest_move_of_the_host_A": 0.05, "guest_Bader_charge_e": 0.79, "change_in_work_function_eV": 0.0, "segregation_energy_eV": -1.34}, "change_in_work_of_separation_eV_per_guest": {"r²SCAN": 0.07, "PBEsol": -0.08, "RPBE": 0.12}, "at_this_coverage": {"r²SCAN": {"J_m2": 0.01, "percent_of_the_clean_work": 0.4}}, "agreement": "The methods disagree on the sign. In PBEsol it lowers the work of separation of the interface. In r²SCAN and RPBE it raises the work of separation of the interface. They span 0.20 eV, or 167% of the largest."}, "with_the_guest_on_the_face_of_the_other_material": {"form": "added, 1.0 Å beyond the outermost plane of the face of TiN", "r²SCAN": {"guest_to_neighbours_A": {"N": [1.81, 1.81, 1.81]}, "largest_move_of_the_host_A": 0.25, "guest_Bader_charge_e": 2.14, "change_in_work_function_eV": -0.6, "segregation_energy_eV": -1.01}, "change_in_work_of_separation_eV_per_guest": {"r²SCAN": 0.41, "PBEsol": -0.19, "RPBE": 0.42}, "at_this_coverage": {"r²SCAN": {"J_m2": 0.06, "percent_of_the_clean_work": 2.5}}, "agreement": "The methods disagree on the sign. In PBEsol it lowers the work of this parting, which isn't the easiest. In r²SCAN and RPBE it raises the work of this parting, which isn't the easiest. They span 0.61 eV, or 145% of the largest."}}, "structure": {"about": "The lowest form at the interface, relaxed in r²SCAN, in Å, from the guest outwards. The interface is normal to z.", "cell": [[10.875, 0.0, 0.0], [-5.437, 9.418, 0.0], [0.025, 1.084, 21.751]], "atoms": "Si 0.00 0.00 0.00; N -0.44 -0.24 1.68; Ir 2.32 0.49 -0.09; Ir -0.55 -1.02 -2.07; Ir 1.19 -2.12 -0.09; Ir 0.84 1.28 -2.27; Ir 0.70 2.74 -0.10; Ti 0.84 0.87 2.85; N 2.49 0.36 1.89; N 0.48 2.51 1.86; Ir -1.91 1.30 -2.27; Ti 0.01 -2.04 2.61; Ir 2.24 -1.05 -2.26; Ir -2.03 2.66 -0.11; Ti -2.14 0.12 2.65; N -2.44 1.80 1.67; N 1.69 -2.58 1.77; N -3.35 -1.10 1.64; N -1.17 -3.32 1.72; Ir -3.20 -1.01 -2.28; Ir -0.71 -4.02 -0.11; Ir 0.79 -3.40 -2.28; Ti -1.23 3.02 2.69; Ti 2.91 -1.36 2.74; Ir 3.85 -1.80 -0.08; Ir -0.58 3.64 -2.25; N 1.26 -0.87 4.07; N -0.82 1.31 4.07; Ir 3.58 1.35 -2.25; Ir -1.95 -3.36 -2.25; Ir 0.85 -0.26 -4.46; Ir -4.29 -1.58 -0.09; Ir 3.49 2.97 -0.10; N -1.64 -1.59 3.99; Ti -2.85 -2.80 2.58; Ir 2.13 3.68 -2.24; Ir -1.86 -0.25 -4.46; Ti 3.80 1.51 2.76; Ti 1.76 3.70 2.77; Ir -0.52 2.09 -4.48; N 3.41 3.20 1.87; N 2.12 2.04 4.12; Ir -0.54 -2.60 -4.48; N 4.57 -1.86 1.79; Ir -4.57 1.38 -2.27; Ti -0.40 -0.40 5.26; N -1.65 4.73 1.73; Ir 3.53 -3.38 -2.26; Ir 2.20 2.10 -4.47; Ir -3.25 3.71 -2.27; Ti -4.15 2.26 2.68; N -3.73 0.58 4.01; Ti 2.13 -4.25 2.78; N 0.44 -3.77 4.03; Ir 4.99 -0.97 -2.25; Ir -4.60 3.17 -0.10; Ir 2.19 -2.60 -4.47; Ir 3.57 -0.25 -4.47; N -5.43 1.03 1.81; Ir -5.79 0.69 -0.11; N 0.02 4.21 4.08; N 4.20 -0.14 4.08; Ti 0.42 2.54 5.30; Ti 2.53 0.36 5.31; Ir -3.23 2.11 -4.48; N -2.89 3.47 4.03; Ti -2.46 1.82 5.24; Ti 1.66 -2.56 5.25; N 3.37 -3.03 4.06; Ir -3.25 -2.59 -4.47; Ti -3.31 -1.11 5.19; N -4.53 3.95 1.73; Ti -1.22 -3.31 5.21; Ir 4.60 -4.35 -0.07; Ir 0.82 4.47 -4.47; Ir -4.59 -0.23 -4.48; Ti 5.86 -0.68 2.66; N -2.47 -4.49 4.06; N 0.85 0.82 6.49; Ir -1.89 4.46 -4.48; Ir -0.51 0.53 -6.70; N -2.06 0.09 6.42; Ti 5.06 -3.56 2.73; N 0.02 -2.09 6.45; Ir 0.83 -1.82 -6.70; Ir 2.20 0.53 -6.67; Ti 3.39 3.21 5.29; Ir 4.92 -2.59 -4.46; Ir -1.88 -1.82 -6.69; Ti 4.59 -1.82 5.23; N 2.95 -1.34 6.45; N -1.26 3.01 6.46; Ti -1.68 4.72 5.26; Ir 0.84 2.89 -6.68; Ir -6.00 3.72 -2.26; Ir 6.23 -3.35 -2.22; Ir -3.23 0.55 -6.69; Ir -1.87 2.90 -6.72; N -2.90 -2.81 6.40; Ti -5.35 1.07 5.24; N -5.81 2.75 4.07; N 1.69 3.73 6.45; N 3.81 1.56 6.46; Ir -5.95 2.12 -4.48; Ir 3.55 -1.82 -6.70; N 6.30 -2.31 4.03; Ir -4.62 4.47 -4.48; Ir -0.53 -4.17 -6.71; Ti -0.82 1.23 7.84; Ti 1.34 -0.84 7.84; Ti -4.56 3.95 5.26; N -4.15 2.28 6.46; N 2.11 -4.25 6.47; Ti -6.18 4.43 2.74; N 6.76 -4.06 1.83; Ti -1.62 -1.68 7.75; Ir 3.56 2.90 -6.67; Ir 2.19 -4.18 -6.71; Ir 4.92 0.54 -6.70; Ti 2.05 2.09 7.86; Ir 7.37 -4.17 -0.06; Ti -3.70 0.55 7.76; Ir -4.59 2.89 -6.70; Ti 0.46 -3.78 7.76; N 5.90 -0.62 6.40; N -0.39 -0.50 8.73; Ti -0.08 4.23 7.77; Ti 4.27 -0.05 7.78; N 5.03 -3.51 6.41; Ir -0.56 -1.00 -8.88; Ti -2.93 3.46 7.77; Ti 3.38 -2.98 7.79; Ir 0.89 1.34 -8.88; N 0.32 2.57 8.74; N 2.63 0.41 8.74; Ir 2.19 -1.08 -8.89; Ir -1.87 1.35 -8.93; N -2.47 1.75 8.77; Ir 4.91 -4.16 -6.70; N 1.71 -2.52 8.78; N -3.29 -1.17 8.65; Ir 6.26 -1.81 -6.69; Ti 6.73 -3.99 5.23; N -1.26 -3.36 8.71; Ir -3.26 -1.01 -8.92; Ir 0.80 -3.40 -8.93; Ir -0.47 3.68 -8.92; Ir -7.35 4.47 -4.47; Ir 3.58 1.31 -8.92; Ir -1.90 -3.35 -8.92; Ir 2.23 3.69 -8.92; N 3.33 3.25 8.76; N 4.67 -1.77 8.66; N -6.24 4.45 6.46; N -1.71 4.76 8.72; Ir -4.60 1.31 -8.89; Ti -5.83 2.79 7.77; Ir -3.23 3.67 -8.90; Ir 3.55 -3.41 -8.92; Ti 6.29 -2.30 7.73; Ir 4.90 -1.06 -8.92; N -5.32 1.09 8.72; Ir -0.55 -1.35 10.63; N -4.58 3.97 8.93; Ir -1.91 0.97 10.61; Ir 0.87 0.84 10.79; Ir 2.14 -1.63 10.61; Ir 7.62 -4.16 -6.69; Ir -0.32 3.16 10.63; Ir 3.47 0.71 10.63; Ir -3.24 -1.45 10.63; Ir -5.97 3.69 -8.89; Ir 2.37 3.19 10.61; Ir 0.86 -3.89 10.67; Ir -1.79 -3.77 10.63; Ir 6.28 -3.38 -8.93; Ir -3.23 3.21 10.68; N 6.64 -3.98 8.65; Ir -4.69 0.85 10.63; Ir 4.90 -1.58 10.64; Ir 3.64 -3.98 10.63; Ti -7.99 4.92 7.79; Ir -5.90 3.20 10.68; Ir 6.38 -3.88 10.64"}, "run_times": ["relaxations with the learned potential PET-MAD, which propose the guest's sites, 3 runs (108 to 184 atoms): 82 to 626 s each on 16 vCPUs (AMD EPYC, Intel Xeon).", "r²SCAN relaxation, 3 runs (108 to 109 atoms): 135 to 158 s each on 8 vCPUs (AMD EPYC).", "r²SCAN single point, with a search for lower electronic states, in the DFT code, 3 runs (108 to 184 atoms): 302 to 1,855 s each on 16 vCPUs (AMD EPYC).", "PBEsol stresses of the perfect crystal, for its lattice, in the DFT code (1 atoms): 5 s on 16 vCPUs (AMD EPYC).", "PBEsol single point, with a search for lower electronic states, in the DFT code, 7 runs (108 to 185 atoms): 21 to 62 s each on one H200.", "RPBE stresses of the perfect crystal, for its lattice, in the DFT code (1 atoms): 5 s on 16 vCPUs (AMD EPYC).", "RPBE single point, with a search for lower electronic states, in the DFT code, 7 runs (108 to 185 atoms): 22 to 43 s each on one H200.", "r²SCAN relaxation, 15 runs (184 to 185 atoms): 323 to 1,027 s each on 16 vCPUs (AMD EPYC, Intel Xeon).", "r²SCAN relaxation, 11 runs (184 to 185 atoms): 19 to 29 s each on one H200.", "r²SCAN single point, with a search for lower electronic states, in the DFT code, 12 runs (184 to 185 atoms): 53 to 187 s each on one H200."]}